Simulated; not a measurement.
{"formula": "Ta3VSe8", "space_group": "R-3m", "property": "band gap", "method": {"name": "HSE06, without phonons or spin–orbit coupling", "program": "dft", "known_error": "In our tests HSE06 left no gap in two magnets that are measured to have one of about 1 eV or more."}, "notes": ["The calculation keeps the crystal's symmetry, so it could miss a gap that needs orbitals or charges to order, or atoms to pair.", "The remaining notes are on the crystal's structure and ground state.", "Without a U, r²SCAN+rVV10 can turn an insulating sulfide or selenide with moments into a metal, as r²SCAN did GaV₄S₈ in our tests, though most such metals had no gap in HSE06 either.", "r²SCAN+rVV10 can give a metal moments that are too large, or that the real one lacks, and can choose the wrong order."], "caution": "The crystal's structure or ground state is in some doubt; see the notes after the results.", "values": {"band_gap_eV": 0.0}, "structure": {"cell": {"a": 7.005, "c": 19.15}, "sites": [["Ta", "9d", 0.5, 0, 0.5], ["V", "3b", 0, 0, 0.5], ["Se", "6c", 0, 0, 0.2514], ["Se", "18h", 0.1654, 0.8346, 0.5829]], "relaxed_in": "r²SCAN+rVV10", "starting_structure": "a calculated one from the Alexandria database"}, "ground_state": {"method": "r²SCAN+rVV10", "program": "dft", "energy_above_hull_meV_per_atom": 11, "band_gap_eV": 0.0, "band_gap_with_spin_orbit_eV": 0.0, "magnetic_order": "antiferromagnetic"}, "notes_on_the_results": {"notes": ["The remaining notes are on the crystal's structure and ground state.", "The crystal's relaxation began in space group C2/m with 12 atoms in the primitive cell, and ended within 0.03 Å of the higher symmetry of space group R-3m.", "A non-collinear magnetic order, of which none was calculated, is likely to be lower."]}, "run_times": {"this_property": ["HSE06 single point with band energies, 2 runs (24 atoms, 24 k-points, bands at 9 k-points, spin-polarised): 3.4 to 4.6 min each on 32 vCPUs (AMD EPYC).", "PBEsol+U single point, 6 runs (24 atoms, 4 k-points, spin-polarised): 17 to 23 s each on 4 vCPUs (AMD EPYC), summing to 1.9 min.", "PBEsol+U search for the lowest filling of the orbitals (24 atoms, 4 k-points, spin-polarised, light settings): 6.6 min on 4 vCPUs (AMD EPYC).", "Together these used 4.8 vCPU-hours."]}}